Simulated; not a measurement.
{"formula": "Sc5Ni", "space_group": "C2/m", "property": "orbital make-up of the electronic states", "method": {"name": "r²SCAN, with Löwdin's projections of the states", "program": "our DFT code", "known_error": "In our tests on 61 crystals, our DFT code and VASP agreed within 0.05 eV on a centre and 1 point on a share nine times in ten, but another choice of orbitals often changes a share by 10 to 60% of itself, and typically moves a centre by 0.1 eV, or by 0.3 for an early metal's d and 0.7 for a metal's p."}, "notes": ["Our DFT code projects the states on free atoms' orbitals, made orthogonal by Löwdin's method, and our own script averages over energy, so counts and shares are approximate.", "A shell's centre is the mean energy of the middle 80% of its filled states, over all its element's atoms, and its marks are the means around their 10% and 90% points. Its count includes its share of the bonds, so a formally empty shell has one too.", "Energies are from the Fermi level, and states are counted down to −12 eV, or −17 for Sc 3d. A shell may have gaps between its marks, so its centre is a mean and needn't be a level. Weight in a distant band can pull a mark far out, and the centre too.", "Densities of states are of both spins, and are converged to about 5%, except beside narrow peaks and in dips. Those at the Fermi level are averaged over about 0.1 eV, so beside a steep edge they take in its tail.", "The rest of the states lies in shells that aren't named, such as most elements' outer s, or in no orbital, as between the atoms. Most metals' empty p shells aren't projected on, so their neighbours' counts and shares take in part of that weight.", "The d shell of Sc is wide enough to take in part of the neighbours' states, so its weight in the filled states and at the Fermi level can be too high.", "The remaining notes are on the crystal's structure and ground state.", "r²SCAN can give a metal moments that are too large, or that the real one lacks, and can choose the wrong order."], "values": {"filled_shells": {"Sc 3d": {"electrons_per_atom": 1.9, "centre_eV": -1.16, "lower_mark_eV": -2.7, "upper_mark_eV": -0.2}, "Ni 3d": {"electrons_per_atom": 8.8, "centre_eV": -2.28, "lower_mark_eV": -2.7, "upper_mark_eV": -1.5}}, "states_at_the_fermi_level_per_eV_per_atom": 0.84, "mean_states_per_eV_per_atom_in_ranges_from_the_fermi_level": {"−1.5 to 0 eV": 0.99, "−0.3 to 0 eV": 0.92, "0 to 0.3 eV": 1.1, "0 to 1.5 eV": 1.37}, "shares_at_the_fermi_level_percent": {"Sc 3d": 73, "Ni 3d": 8, "the rest": 19}, "states_at_the_fermi_level_per_eV_per_atom_of_its_element": {"Sc 3d": 0.74, "Ni 3d": 0.4}}, "structure": {"cell": {"a": 11.075, "b": 3.31, "c": 7.71, "beta": 112.11}, "sites": [["Sc", "2a", 0, 0, 0], ["Sc", "4i", 0.3305, 0, 0.2089], ["Sc", "4i", 0.3668, 0, 0.6269], ["Ni", "2c", 0, 0, 0.5]], "relaxed_in": "r²SCAN", "starting_structure": "a calculated one from the Alexandria database"}, "ground_state": {"method": "r²SCAN", "program": "our DFT code", "energy_above_hull_meV_per_atom": 65, "magnetic_order": "ferromagnetic"}, "notes_on_the_results": {"notes": ["Within 1.5 eV of the Fermi level the density of states, per eV and atom and averaged over about 0.1 eV, is highest (1.75) at +0.95 eV. Within 1.5 eV of the Fermi level it is lowest (0.78) at the lower end of that range."]}, "run_times": {"this_property": ["Our DFT code, r²SCAN single point with density of states (6 atoms, 605 k-points, 3,969-point k-mesh for the density of states, spin-polarised): 77 s on 16 vCPUs (AMD EPYC)."]}}